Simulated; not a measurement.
{"formula": "TcCl3", "space_group": "R-3m", "property": "a calculation that gave no result", "of": {"calculation": "magnetocrystalline anisotropy", "settings": {"functional": "r2SCAN", "self-consistent": false}}, "method": {"name": "magnetocrystalline anisotropy, for the crystal as relaxed in r²SCAN+rVV10", "program": "dft"}, "notes": ["The remaining notes are on the crystal's structure and ground state.", "Without a U, the gap in r²SCAN+rVV10 of a compound with moments on an open d shell can be several times too narrow.", "r²SCAN+rVV10 can choose the wrong magnetic order, or give one to a crystal that really has none."], "caution": "The crystal's structure or ground state is in some doubt; see the notes after the results.", "structure": {"cell": {"a": 10.191, "c": 19.999}, "sites": [["Tc", "18h", 0.0797, 0.9203, 0.2731], ["Cl", "18h", 0.1051, 0.8949, 0.1632], ["Cl", "18h", 0.1056, 0.8944, 0.3898], ["Cl", "18h", 0.1556, 0.8444, 0.7239]], "relaxed_in": "r²SCAN+rVV10", "starting_structure": "a measured one from the Crystallography Open Database"}, "ground_state": {"method": "r²SCAN+rVV10", "program": "dft", "energy_above_hull_meV_per_atom": 0, "magnetic_order": "antiferromagnetic"}, "notes_on_the_results": {"notes": ["The anisotropy is not settled, since second variation couldn't be solved, and self-consistent runs alone aren't made for an order of so low a symmetry. The finest k-mesh has 27 points, with a smearing of 0.05 eV.", "The remaining notes are on the crystal's structure and ground state.", "In its magnetic order, a distortion strains the crystal by up to 0.4% and shifts atoms by up to 0.04 Å, which is averaged out in the structure that is given."]}, "run_times": {"this_calculation": ["r²SCAN single point with force-theorem magnetic anisotropy, stopped by an error (24 atoms, 3×3×3 k-mesh, spin-polarised): 3.0 min on 16 vCPUs (AMD EPYC).", "r²SCAN single point (24 atoms, 3×3×3 k-mesh, spin-polarised): 55 s on 16 vCPUs (AMD EPYC).", "pymatgen, Ewald sums of magnetic dipoles: 2 s on 4 vCPUs (AMD EPYC).", "Together these used 63 vCPU-minutes."]}}